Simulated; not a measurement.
{"material": "Ir on α-Ga₂O₃(0001)", "family": "contacts to zinc oxide and gallium oxide", "design": {"semiconductor": "alpha-Ga2O3", "face": "(0001)", "contact": "Ir"}, "name": "Ir on α-Ga₂O₃(0001)", "semiconductor": "alpha-Ga2O3", "semiconductor_face": "(0001)", "contact": "Ir", "contact_structure": "fcc", "contact_space_group": "Fm-3m", "spin": "none, so any magnetic order is left out", "terminating_element": null, "segregated_element": null, "method": "Periodic cells of alternating semiconductor and contact, each with two interfaces and its own orientation of the contact, which takes the strain. The learned potential PET-MAD chose each cell's endings and arrangement. Our DFT code then relaxed all but the semiconductor's middle in r²SCAN (PAW, 480 eV). A barrier joins r²SCAN's Fermi level to the bulk's HSE06 band edges through the electrostatic potential in that middle, with spin–orbit coupling in the valence edge. It and the interface energy are means of the cell's two interfaces. The interface energy is against the bulk semiconductor and the strained contact, whose strain energy is the learned potential's, at the chemical potentials given, which are in the middle of any range that is left free, and against the pure element for any added atoms. That with no reservoir has each cell at the potentials that favour it least, of those that the two crystals allow. A relaxation has settled once its forces are under 0.12 eV/Å and the next step promises under 0.03 eV, or once they are under 0.35 eV/Å and two steps have gained under 0.03 eV.", "check_against_measurements": {"summary": "This method failed its comparison with measurements on such contacts. Against published electron barriers of 28 contacts on ZnO and β-Ga₂O₃, it was 0.57 eV off (root mean square), and 0.28 eV too low on average. The difference between two contacts was 0.75 eV off, which is worse than the 0.25 eV of predicting none, as it makes barriers vary with the metal far more than measured ones do. Compounds and interface energies are unchecked. That comparison came before the search was made to favour stoichiometric faces, and a rerun of most of its cases was still worse than predicting none. The calculated gaps of ZnO and β-Ga₂O₃ are only 2.50 and 4.19 eV, against a measured 3.35 (as quoted in Allen's thesis, University of Canterbury, 2008) and 4.88 (as quoted by Mock et al., Physical Review B 96, 245205, 2017), so hole barriers are probably too low. So these values are this method's, and aren't known to be a real contact's.", "properties": {}}, "notes": ["with one cell, the barrier is that of the arrangement found, and another search could give a different one", "every interface is clean and at 0 K; the search lets the outer 3 to 4 Å of each crystal mix, which for a reactive metal can take up most or all of the contact, as that may be only 11 Å thick", "the search is short and can miss the lowest arrangement, and the barriers have no image lowering or band bending", "the k-mesh is shifted to leave out the zone's centre, so states at a band's very edge aren't sampled; a negative barrier means that the Fermi level lies in the band, and its size is rough", "VASP supplied the band edges' small steps from the k-mesh to the true extrema, and the spin–orbit shift", "in choosing the cells, any more or less O than a stoichiometric face has was priced at whichever end of the semiconductor's range of chemical potentials favours it least"], "electron_barrier_eV": 1.04, "hole_barrier_eV": 3.59, "hse06_band_gap_eV": 4.62, "interface_energy_J_per_m2": 2.57, "interface_energy_with_no_reservoir_J_per_m2": 2.57, "values_are": "means over the cells", "cells_without_a_result": 0, "barrier_standard_error_eV": 0.27, "barrier_standard_error_is": "from the 0.27 eV by which such a contact's cells usually scatter", "chemical_potentials_against_the_elements_eV": {"Ga": -2.59, "O": -1.72, "Ir": 0.0}, "cells": [{"contact_face": "(111)", "contact_strains_percent": [5.9, 5.9], "area_angstrom2": 43.0, "formula": "Ga40Ir42O60", "electron_barrier_eV": 1.04, "hole_barrier_eV": 3.59, "interface_energy_J_per_m2": 2.57, "k_mesh": [6, 4, 1], "largest_force_eV_per_angstrom": 0.044, "relaxation_settled": true, "thickest_mixed_layer_angstrom": 0.0, "contact_atoms": 42, "contact_atoms_over_3.6_angstrom_from_the_semiconductors": 30, "structure_from_the_learned_potential": {"lattice_angstrom": [[4.984, 0.0, 0.0], [0.0, 8.633, 0.0], [-0.83, 1.446, 37.744]], "species": ["Ir", "Ir", "Ir", "Ir", "Ir", "Ir", "Ir", "Ir", "Ir", "Ir", "Ir", "Ir", "Ga", "Ga", "O", "O", "O", "O", "O", "O", "Ga", "Ga", "Ga", "Ga", "O", "O", "O", "O", "O", "O", "Ga", "Ga", "Ga", "Ga", "O", "O", "O", "O", "O", "O", "Ga", "Ga", "Ga", "Ga", "O", "O", "O", "O", "O", "O", "Ga", "Ga", "Ga", "Ga", "O", "O", "O", "O", "O", "O", "Ga", "Ga", "Ga", "Ga", "O", "O", "O", "O", "O", "O", "Ga", "Ga", "Ga", "Ga", "O", "O", "O", "O", "O", "O", "Ga", "Ga", "Ga", "Ga", "O", "O", "O", "O", "O", "O", "Ga", "Ga", "Ga", "Ga", "O", "O", "O", "O", "O", "O", "Ga", "Ga", "Ga", "Ga", "O", "O", "O", "O", "O", "O", "Ga", "Ga", "Ir", "Ir", "Ir", "Ir", "Ir", "Ir", "Ir", "Ir", "Ir", "Ir", "Ir", "Ir", "Ir", "Ir", "Ir", "Ir", "Ir", "Ir", "Ir", "Ir", "Ir", "Ir", "Ir", "Ir", "Ir", "Ir", "Ir", "Ir", "Ir", "Ir"], "cartesian_positions_angstrom": [[2.492, 1.436, -13.442], [4.984, 5.753, -13.442], [2.492, 4.313, -13.431], [4.985, 8.63, -13.431], [4.989, 2.872, -13.398], [2.497, 7.189, -13.398], [4.046, 4.508, -11.304], [4.042, 1.246, -11.305], [1.554, 0.192, -11.304], [1.549, 5.562, -11.305], [1.886, 2.873, -11.303], [4.378, 7.189, -11.303], [0.001, 2.877, -9.561], [2.493, 7.194, -9.561], [1.777, 2.826, -9.011], [4.053, 1.364, -9.012], [4.269, 7.143, -9.011], [4.139, 4.441, -9.011], [1.56, 5.681, -9.012], [1.648, 0.125, -9.012], [2.491, 4.317, -8.047], [4.984, 0.0, -8.047], [2.492, 1.439, -7.701], [4.984, 5.756, -7.701], [0.763, 7.294, -6.767], [3.27, 5.647, -6.766], [0.778, 1.33, -6.767], [3.256, 2.978, -6.767], [3.444, 0.008, -6.766], [0.952, 4.326, -6.766], [0.0, 2.878, -5.896], [2.492, 7.194, -5.896], [4.984, 0.0, -5.279], [2.492, 4.316, -5.279], [1.737, 8.505, -4.504], [4.227, 1.568, -4.504], [1.514, 2.876, -4.504], [4.229, 4.188, -4.504], [1.734, 5.885, -4.504], [4.006, 7.193, -4.504], [2.492, 1.439, -3.657], [0.0, 5.755, -3.657], [0.0, 2.878, -3.064], [2.492, 7.194, -3.064], [0.757, 4.445, -2.24], [3.249, 2.75, -2.24], [0.979, 1.439, -2.24], [3.249, 0.128, -2.24], [0.757, 7.066, -2.24], [3.471, 5.755, -2.24], [2.492, 4.316, -1.417], [0.0, 0.0, -1.417], [2.492, 1.439, -0.823], [0.0, 5.755, -0.823], [4.228, 1.311, 0.0], [1.736, 3.006, 0.0], [4.005, 4.316, 0.0], [1.736, 5.627, 0.0], [4.228, 7.322, 0.0], [1.513, 8.633, 0.0], [0.0, 2.878, 0.823], [2.492, 7.194, 0.823], [2.492, 4.316, 1.417], [4.984, 8.633, 1.417], [3.249, 5.884, 2.24], [0.757, 4.188, 2.24], [3.471, 2.878, 2.24], [0.757, 1.567, 2.24], [3.249, 8.505, 2.24], [0.979, 7.194, 2.24], [0.0, 5.755, 3.064], [2.492, 1.439, 3.064], [0.0, 2.878, 3.657], [2.492, 7.194, 3.657], [1.732, 2.746, 4.502], [4.233, 4.443, 4.503], [1.513, 5.761, 4.503], [4.224, 7.063, 4.503], [1.741, 0.127, 4.504], [4.005, 1.444, 4.503], [2.492, 4.316, 5.289], [4.984, 8.634, 5.29], [-0.0, 5.756, 5.898], [2.493, 1.44, 5.898], [0.756, 7.324, 6.746], [0.759, 1.309, 6.749], [0.981, 4.319, 6.746], [3.248, 3.007, 6.746], [3.473, 8.635, 6.746], [3.25, 5.626, 6.748], [4.985, 2.879, 7.516], [2.492, 7.195, 7.516], [4.985, 0.0, 8.129], [2.493, 4.317, 8.129], [4.21, 1.548, 9.01], [4.222, 4.215, 9.01], [4.036, 7.187, 9.01], [1.718, 5.864, 9.01], [1.545, 2.87, 9.01], [1.73, 8.533, 9.009], [0.002, 5.756, 9.934], [2.495, 1.439, 9.934], [4.988, 2.878, 10.284], [2.495, 7.194, 10.284], [0.938, 1.516, 11.252], [3.43, 5.832, 11.251], [0.714, 4.367, 11.253], [3.206, 0.05, 11.253], [0.85, 7.066, 11.255], [3.343, 2.75, 11.255], [2.495, 4.317, 11.786], [0.003, 8.633, 11.786], [3.434, 2.683, 13.53], [0.942, 7.0, 13.53], [0.947, 1.628, 13.531], [3.439, 5.945, 13.531], [0.613, 4.319, 13.531], [3.105, 0.002, 13.531], [2.493, 4.317, 15.626], [0.001, 8.633, 15.626], [0.003, 2.881, 15.659], [2.495, 7.198, 15.659], [2.5, 1.443, 15.669], [0.008, 5.759, 15.669], [4.171, 1.416, 17.806], [1.637, 0.003, 17.805], [4.129, 4.32, 17.805], [1.679, 2.901, 17.804], [4.171, 7.218, 17.804], [1.679, 5.732, 17.806], [3.327, 2.822, 19.985], [0.833, 1.497, 19.986], [3.325, 5.814, 19.986], [0.833, 4.318, 19.986], [3.325, 0.002, 19.986], [0.835, 7.139, 19.985], [2.524, 4.319, 22.166], [-0.01, 2.906, 22.165], [2.482, 7.222, 22.165], [-0.012, 5.735, 22.167], [2.48, 1.419, 22.167], [0.032, 0.002, 22.166]]}, "structure_relaxed_in_r2scan": {"lattice_angstrom": [[4.984, 0.0, 0.0], [0.0, 8.633, 0.0], [-0.81, 1.442, 37.728]], "species": ["Ir", "Ir", "Ir", "Ir", "Ir", "Ir", "Ir", "Ir", "Ir", "Ir", "Ir", "Ir", "Ga", "Ga", "O", "O", "O", "O", "O", "O", "Ga", "Ga", "Ga", "Ga", "O", "O", "O", "O", "O", "O", "Ga", "Ga", "Ga", "Ga", "O", "O", "O", "O", "O", "O", "Ga", "Ga", "Ga", "Ga", "O", "O", "O", "O", "O", "O", "Ga", "Ga", "Ga", "Ga", "O", "O", "O", "O", "O", "O", "Ga", "Ga", "Ga", "Ga", "O", "O", "O", "O", "O", "O", "Ga", "Ga", "Ga", "Ga", "O", "O", "O", "O", "O", "O", "Ga", "Ga", "Ga", "Ga", "O", "O", "O", "O", "O", "O", "Ga", "Ga", "Ga", "Ga", "O", "O", "O", "O", "O", "O", "Ga", "Ga", "Ga", "Ga", "O", "O", "O", "O", "O", "O", "Ga", "Ga", "Ir", "Ir", "Ir", "Ir", "Ir", "Ir", "Ir", "Ir", "Ir", "Ir", "Ir", "Ir", "Ir", "Ir", "Ir", "Ir", "Ir", "Ir", "Ir", "Ir", "Ir", "Ir", "Ir", "Ir", "Ir", "Ir", "Ir", "Ir", "Ir", "Ir"], "cartesian_positions_angstrom": [[2.488, 1.429, -13.456], [4.98, 5.746, -13.456], [2.491, 4.324, -13.449], [4.983, 8.641, -13.449], [4.989, 2.875, -13.437], [2.496, 7.191, -13.437], [4.037, 4.509, -11.316], [4.034, 1.246, -11.315], [1.545, 0.193, -11.316], [1.542, 5.562, -11.315], [1.874, 2.875, -11.32], [4.366, 7.191, -11.32], [0.002, 2.876, -9.565], [2.495, 7.193, -9.565], [1.758, 2.824, -8.948], [4.059, 1.38, -8.958], [4.25, 7.14, -8.948], [4.15, 4.425, -8.957], [1.567, 5.696, -8.958], [1.657, 0.107, -8.957], [2.492, 4.316, -8.035], [4.984, -0.001, -8.034], [2.491, 1.438, -7.705], [4.984, 5.755, -7.704], [0.756, 7.293, -6.724], [3.274, 5.639, -6.725], [0.782, 1.322, -6.724], [3.246, 2.976, -6.724], [3.446, 0.018, -6.724], [0.954, 4.333, -6.725], [-0.0, 2.878, -5.901], [2.493, 7.194, -5.901], [4.985, -0.0, -5.284], [2.492, 4.317, -5.284], [1.733, 8.502, -4.475], [4.232, 1.566, -4.475], [1.512, 2.881, -4.476], [4.225, 4.185, -4.474], [1.74, 5.883, -4.475], [4.004, 7.198, -4.475], [2.492, 1.439, -3.657], [0.0, 5.755, -3.657], [0.0, 2.878, -3.064], [2.492, 7.194, -3.064], [0.757, 4.445, -2.24], [3.249, 2.75, -2.24], [0.979, 1.439, -2.24], [3.249, 0.128, -2.24], [0.757, 7.066, -2.24], [3.471, 5.755, -2.24], [2.492, 4.316, -1.417], [0.0, 0.0, -1.417], [2.492, 1.439, -0.823], [0.0, 5.755, -0.823], [4.228, 1.311, 0.0], [1.736, 3.006, 0.0], [4.005, 4.316, 0.0], [1.736, 5.627, 0.0], [4.228, 7.322, 0.0], [1.513, 8.633, 0.0], [0.0, 2.878, 0.823], [2.492, 7.194, 0.823], [2.492, 4.316, 1.417], [4.984, 8.633, 1.417], [3.249, 5.884, 2.24], [0.757, 4.188, 2.24], [3.471, 2.878, 2.24], [0.757, 1.567, 2.24], [3.249, 8.505, 2.24], [0.979, 7.194, 2.24], [0.0, 5.755, 3.064], [2.492, 1.439, 3.064], [0.0, 2.878, 3.657], [2.492, 7.194, 3.657], [1.736, 2.749, 4.48], [4.228, 4.446, 4.479], [1.513, 5.755, 4.478], [4.228, 7.064, 4.479], [1.735, 0.129, 4.478], [4.005, 1.439, 4.479], [2.492, 4.317, 5.3], [4.984, 8.632, 5.3], [0.0, 5.755, 5.903], [2.492, 1.438, 5.903], [0.759, 7.325, 6.716], [0.751, 1.312, 6.714], [0.979, 4.311, 6.717], [3.251, 3.009, 6.715], [3.472, 8.628, 6.716], [3.246, 5.629, 6.716], [4.983, 2.876, 7.525], [2.491, 7.194, 7.525], [4.984, 0.0, 8.14], [2.492, 4.317, 8.14], [4.201, 1.554, 8.966], [4.23, 4.22, 8.963], [4.03, 7.177, 8.964], [1.71, 5.872, 8.965], [1.537, 2.862, 8.965], [1.737, 8.534, 8.964], [0.0, 5.756, 9.944], [2.491, 1.44, 9.944], [4.983, 2.878, 10.274], [2.492, 7.195, 10.274], [0.924, 1.498, 11.197], [3.417, 5.814, 11.197], [0.734, 4.371, 11.187], [3.226, 0.055, 11.187], [0.835, 7.087, 11.196], [3.326, 2.769, 11.197], [2.489, 4.318, 11.803], [-0.003, 8.635, 11.803], [3.438, 2.685, 13.554], [0.946, 7.001, 13.554], [0.95, 1.632, 13.555], [3.442, 5.948, 13.554], [0.617, 4.319, 13.558], [3.11, 0.002, 13.558], [2.487, 4.319, 15.676], [-0.006, 8.636, 15.676], [0.0, 2.87, 15.688], [2.492, 7.186, 15.688], [2.496, 1.448, 15.695], [0.004, 5.765, 15.695], [4.157, 1.45, 17.822], [1.683, 0.001, 17.814], [4.176, 4.318, 17.814], [1.665, 2.87, 17.819], [4.158, 7.186, 17.819], [1.664, 5.767, 17.822], [3.334, 2.857, 19.984], [0.84, 1.463, 19.983], [3.332, 5.779, 19.983], [0.84, 4.318, 19.984], [3.332, 0.001, 19.984], [0.842, 7.174, 19.984], [2.489, 4.318, 22.153], [0.017, 2.869, 22.146], [2.509, 7.185, 22.146], [0.016, 5.767, 22.148], [2.509, 1.45, 22.148], [-0.003, 0.002, 22.153]]}}], "run_times": ["structure search with the learned potential PET-MAD (142 atoms): 611 s on 16 vCPUs (AMD EPYC).", "r²SCAN relaxation in our DFT code (142 atoms): 359 s on 16 vCPUs (AMD EPYC).", "r²SCAN single point in our DFT code (142 atoms): 1,577 s on 16 vCPUs (AMD EPYC)."]}